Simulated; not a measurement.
{"formula": "AlN", "crystal": "AlN", "space_group": "P6_3mc", "property": "how much a point defect lowers the lattice thermal conductivity", "of": {"defect": "Si on Al's site", "site": "2b (0.3333, 0.6667, 0.0017)", "charge": 1, "unpaired_electrons": 0, "guest's_distance_from_that_site_in_r²SCAN_Å": 0.01, "masses_amu": {"Si": 28.1, "Al": 27.0}, "1e20_per_cm3_as_percent_of_the_atoms": 0.1}, "series": ["Defects on Al's site in AlN, at a charge of +1, as scatterers of heat", "Si on Al's site in AlN, at each charge, as a scatterer of heat", "Si on Al's site in different crystals, at a charge of +1, as a scatterer of heat"], "method": {"programs": "VASP 6.6.1 for the forces, phono3py 4.13 for three-phonon scattering and the Boltzmann equation, FourPhonon 1.3 for four-phonon scattering, and our own scripts for the sum over the three lowest branches, isotope scattering (by Tamura's formula), relaxations, force constants and T-matrix", "steps": ["The defect's spin and starting structure were taken from a separate search of ours in VASP, among several structures. By that search's energies in r²SCAN, set against HSE06's band edges, this is its stable charge for Fermi levels from 0 to 5.53 eV above the valence-band top, in a gap of 5.6 eV.", "It was relaxed in r²SCAN in supercells of 72 and 192 sites, and from r²SCAN's structure in HSE06 and in PBEsol in 72, each at that method's own lattice constants, in a uniform background charge. Since one k-point can distort a defect in the small supercell, r²SCAN relaxed it there with 3 symmetric ones, and the force that one alone then leaves was taken out of the other two methods' relaxations. Its distances and stretching constants are given for the large supercell in r²SCAN, and for the small one in the other two.", "In each of those, force constants were calculated for the guest and its first neighbours, and for any far-moved or spin-bearing atoms and their neighbours, by moves of ±0.02 Å, with symmetry used for equivalent atoms. In r²SCAN's small supercell that was done for the nearest 18 atoms, out to about the second neighbours, and every method takes the outer ones' part from there. HSE06 and PBEsol take the change from the small supercell to the large one from r²SCAN. Further out, to about 9 Å, the change in the force constants comes from the defect's strain and the pure crystal's third-order constants.", "Each phonon's rate of scattering is the T-matrix's, which holds to all orders for one defect in an endless crystal (after Mingo and others, 2010). It's averaged over the defect's orientations, multiplied by the concentration, and added to the phonon's other rates. A rate that is given for a frequency is a weighted mean over the phonons within about 12% of it, each scaled to it as the fourth power (or within about 20% and as the square, for the pure crystal's). So near a sharp resonance it can be far from the rate at that very frequency. Mass and bonds interfere, so their separate parts don't add up to the whole. A resonance here is a frequency at which one scattering channel's phase shift rises through an odd multiple of π/2, where that channel scatters as strongly as it can. It may be sharp or very broad, and is counted only if the shift goes on by at least 0.1π before it falls back. The shifts are found with the crystal's spectrum smoothed over about 0.2% of its highest frequency, so a resonance that needs a sharper feature of that spectrum, such as a flat band's edge, isn't counted. In 200 tests on coarser grids of frequencies and wavevectors, 96% gave the same result within 3%. In the others the lowest resonance moved by up to 60%, or was found on only one grid.", "The pure crystal was relaxed in each method, at 0 K and with no thermal expansion. HSE06's was relaxed in r²SCAN with the hybrid's change in the forces and stress added, as found in a supercell of 72 atoms.", "Its harmonic force constants come from moving each atom by ±0.02 Å, in r²SCAN in a supercell of 192 atoms. HSE06's and PBEsol's are those, plus the method's own difference from r²SCAN in 72 atoms. Each supercell has one k-point, away from Γ, and a cutoff of 420 eV. The dipoles' long-range part has VASP's Born charges in PBEsol, and the electronic permittivity in r²SCAN from our DFT code. It's multiplied by 1.01 in HSE06 and 0.92 in PBEsol, as fitted to their distant force constants.", "Its third- and fourth-order constants were fitted to the forces in small, randomly shaken supercells, in r²SCAN and in PBEsol. HSE06 has no fit of its own. It takes r²SCAN's, with the third order multiplied by 0.99, the ratio of the two methods' cubic forces in one shaken supercell.", "The conductivity is the lattice's alone, with three-phonon, four-phonon and natural isotope scattering, and is a mean over directions unless one is named. Relaxation times were summed over a mesh of 10,625 wavevectors, except in the three lowest branches, which our own script summed over 6,000 distinct ones that crowd towards Γ. There the three- and four-phonon rates are interpolated, with the three-phonon ones near Γ calculated on meshes two and four times as fine. For longer waves than were calculated, both are taken to fall as the square of the frequency. What the full solution of the Boltzmann equation adds to the relaxation times' result was taken from a mesh of 2,025 wavevectors, and the tunnelling between branches was added."], "known_error": "This method missed our pass mark against measurements at 300 K. For 11 impurities that give few free carriers, r²SCAN's added thermal resistivity is typically off by a factor of 1.6, either way, where the mark was 1.5. The worst three are off by 2.5 to 3, and the conductivity itself typically by 22%. Of 21 pairs of their samples that differ clearly, 15 are in the right order. A twelfth impurity gave no result. It's much worse for dopants that give free carriers. For five in Si, 3C-SiC and GaN, the measured added resistivity is typically four times r²SCAN's, and can be far more, probably because the carriers' own scattering is left out. So these values aren't those of a crystal with that many free carriers. The change in the force constants is cut off beyond the nearest atoms, in every method alike. Against r²SCAN's own forces for a frozen sound wave, on ten dopants, that put the bonds' part of the scattering off by about 10% in the middle of the acoustic band, and by a typical factor of 1.5 (2.7 at worst) at the lowest frequencies tested, either way. Against published calculations of 12 defects, r²SCAN's added resistivity is within 40% for nine. For three shallow dopants it's about two to four times smaller than theirs, which we haven't explained."}, "results": {"r²SCAN": {"mean_conductivity_at_300_K_without_free_carriers_W_per_m_K": {"pure": 339, "1e17 per cm³": 339, "1e18 per cm³": 339, "1e19 per cm³": 335, "1e20 per cm³": 303, "1e21 per cm³": 192}, "defects_per_cm3_that_lower_it_by": {"a tenth": 9.1e+19, "half": "over 1e21"}, "with_1e20_defects_per_cm3": {"fall_at_300_K_percent": 11, "added_thermal_resistivity_at_300_K_m_K_per_kW": 0.36, "conductivity_at_300_K_with_part_of_the_scattering_W_per_m_K": {"the change of mass alone": 339, "the change of the bonds alone": 301}, "other_conductivities_W_per_m_K": {"across c, at 300 K": {"pure": 347, "with_defects": 311}, "along c, at 300 K": {"pure": 324, "with_defects": 286}, "at 200 K": {"pure": 724, "with_defects": 585}, "at 400 K": {"pure": 219, "with_defects": 203}, "at 600 K": {"pure": 129, "with_defects": 123}, "with boundaries that limit free paths to 20 nm, at 300 K": {"pure": 36.8, "with_defects": 35.0}, "with boundaries that limit free paths to 100 nm, at 300 K": {"pure": 103, "with_defects": 93.0}, "with boundaries that limit free paths to 1000 nm, at 300 K": {"pure": 227, "with_defects": 199}}, "below_which_half_of_the_heat_is_carried_by_relaxation_times_at_300_K": {"frequency_THz": {"pure": 5.4}, "free_path_nm": {"pure": 280}}, "mean_scattering_rates_of_phonons_at_300_K_per_ns": {"2 THz": {"by_the_defects": 0.021, "by_their_mass_alone": 0.00019, "by_their_bonds_alone": 0.021, "in_the_pure_crystal": 3.2}, "3 THz": {"by_the_defects": 0.12, "by_their_mass_alone": 0.001, "by_their_bonds_alone": 0.12, "in_the_pure_crystal": 7.0}, "4 THz": {"by_the_defects": 0.45, "by_their_mass_alone": 0.0035, "by_their_bonds_alone": 0.46, "in_the_pure_crystal": 13}, "6 THz": {"by_the_defects": 3.3, "by_their_mass_alone": 0.025, "by_their_bonds_alone": 3.4, "in_the_pure_crystal": 32}, "8 THz": {"by_the_defects": 21, "by_their_mass_alone": 0.18, "by_their_bonds_alone": 22, "in_the_pure_crystal": 63}, "12 THz": {"by_the_defects": 20, "by_their_mass_alone": 0.26, "by_their_bonds_alone": 22, "in_the_pure_crystal": 150}}}, "lowest_resonance": "none up to 13 THz, below which over 90% of the pure crystal's heat is carried", "the_guest's_neighbours": [{"to": "4 N", "distance_Å": 1.78, "stretching_constant_eV_per_Å2": 11.7}], "Al's_neighbours_in_the_pure_crystal": [{"to": "3 N", "distance_Å": 1.89, "stretching_constant_eV_per_Å2": 9.0}, {"to": "1 N", "distance_Å": 1.9, "stretching_constant_eV_per_Å2": 8.2}], "principal_stiffnesses_against_moving_that_atom_alone_eV_per_Å2": {"Si": [30.2, 31.9, 31.9], "Al in the pure crystal": [20.8, 23.0, 23.0]}}, "HSE06": {"mean_conductivity_at_300_K_without_free_carriers_W_per_m_K": {"pure": 334, "1e17 per cm³": 334, "1e18 per cm³": 334, "1e19 per cm³": 330, "1e20 per cm³": 298, "1e21 per cm³": 187}, "defects_per_cm3_that_lower_it_by": {"a tenth": 8.9e+19, "half": "over 1e21"}, "with_1e20_defects_per_cm3": {"fall_at_300_K_percent": 11, "added_thermal_resistivity_at_300_K_m_K_per_kW": 0.37, "conductivity_at_300_K_with_part_of_the_scattering_W_per_m_K": {"the change of mass alone": 334, "the change of the bonds alone": 296}, "other_conductivities_W_per_m_K": {"across c, at 300 K": {"pure": 342, "with_defects": 305}, "along c, at 300 K": {"pure": 320, "with_defects": 282}, "at 200 K": {"pure": 712, "with_defects": 573}, "at 400 K": {"pure": 216, "with_defects": 200}, "at 600 K": {"pure": 127, "with_defects": 121}, "with boundaries that limit free paths to 20 nm, at 300 K": {"pure": 36.8, "with_defects": 34.8}, "with boundaries that limit free paths to 100 nm, at 300 K": {"pure": 102, "with_defects": 92.0}, "with boundaries that limit free paths to 1000 nm, at 300 K": {"pure": 224, "with_defects": 196}}, "below_which_half_of_the_heat_is_carried_by_relaxation_times_at_300_K": {"frequency_THz": {"pure": 5.3}, "free_path_nm": {"pure": 280}}, "mean_scattering_rates_of_phonons_at_300_K_per_ns": {"2 THz": {"by_the_defects": 0.023, "by_their_mass_alone": 0.0002, "by_their_bonds_alone": 0.023, "in_the_pure_crystal": 3.3}, "3 THz": {"by_the_defects": 0.14, "by_their_mass_alone": 0.001, "by_their_bonds_alone": 0.14, "in_the_pure_crystal": 7.1}, "4 THz": {"by_the_defects": 0.5, "by_their_mass_alone": 0.0036, "by_their_bonds_alone": 0.51, "in_the_pure_crystal": 14}, "6 THz": {"by_the_defects": 3.7, "by_their_mass_alone": 0.026, "by_their_bonds_alone": 3.7, "in_the_pure_crystal": 32}, "8 THz": {"by_the_defects": 22, "by_their_mass_alone": 0.18, "by_their_bonds_alone": 23, "in_the_pure_crystal": 65}, "12 THz": {"by_the_defects": 21, "by_their_mass_alone": 0.26, "by_their_bonds_alone": 23, "in_the_pure_crystal": 150}}}, "lowest_resonance": "none up to 13 THz, below which over 90% of the pure crystal's heat is carried", "the_guest's_neighbours": [{"to": "4 N", "distance_Å": 1.78, "stretching_constant_eV_per_Å2": 11.8}], "Al's_neighbours_in_the_pure_crystal": [{"to": "3 N", "distance_Å": 1.89, "stretching_constant_eV_per_Å2": 8.8}, {"to": "1 N", "distance_Å": 1.9, "stretching_constant_eV_per_Å2": 7.9}], "principal_stiffnesses_against_moving_that_atom_alone_eV_per_Å2": {"Si": [30.6, 32.4, 32.4], "Al in the pure crystal": [20.6, 22.8, 22.8]}}, "PBEsol": {"mean_conductivity_at_300_K_without_free_carriers_W_per_m_K": {"pure": 308, "1e17 per cm³": 308, "1e18 per cm³": 308, "1e19 per cm³": 304, "1e20 per cm³": 273, "1e21 per cm³": 169}, "defects_per_cm3_that_lower_it_by": {"a tenth": 8.4e+19, "half": "over 1e21"}, "with_1e20_defects_per_cm3": {"fall_at_300_K_percent": 12, "added_thermal_resistivity_at_300_K_m_K_per_kW": 0.42, "conductivity_at_300_K_with_part_of_the_scattering_W_per_m_K": {"the change of mass alone": 308, "the change of the bonds alone": 271}, "other_conductivities_W_per_m_K": {"across c, at 300 K": {"pure": 314, "with_defects": 279}, "along c, at 300 K": {"pure": 297, "with_defects": 260}, "at 200 K": {"pure": 644, "with_defects": 512}, "at 400 K": {"pure": 201, "with_defects": 185}, "at 600 K": {"pure": 118, "with_defects": 112}, "with boundaries that limit free paths to 20 nm, at 300 K": {"pure": 35.5, "with_defects": 33.7}, "with boundaries that limit free paths to 100 nm, at 300 K": {"pure": 97.6, "with_defects": 87.9}, "with boundaries that limit free paths to 1000 nm, at 300 K": {"pure": 211, "with_defects": 184}}, "below_which_half_of_the_heat_is_carried_by_relaxation_times_at_300_K": {"frequency_THz": {"pure": 5.2}, "free_path_nm": {"pure": 260}}, "mean_scattering_rates_of_phonons_at_300_K_per_ns": {"2 THz": {"by_the_defects": 0.029, "by_their_mass_alone": 0.00023, "by_their_bonds_alone": 0.029, "in_the_pure_crystal": 3.7}, "3 THz": {"by_the_defects": 0.18, "by_their_mass_alone": 0.0012, "by_their_bonds_alone": 0.18, "in_the_pure_crystal": 7.8}, "4 THz": {"by_the_defects": 0.65, "by_their_mass_alone": 0.0042, "by_their_bonds_alone": 0.66, "in_the_pure_crystal": 15}, "6 THz": {"by_the_defects": 5.1, "by_their_mass_alone": 0.034, "by_their_bonds_alone": 5.2, "in_the_pure_crystal": 36}, "8 THz": {"by_the_defects": 23, "by_their_mass_alone": 0.17, "by_their_bonds_alone": 25, "in_the_pure_crystal": 70}, "12 THz": {"by_the_defects": 18, "by_their_mass_alone": 0.24, "by_their_bonds_alone": 20, "in_the_pure_crystal": 180}}}, "lowest_resonance": "none up to 12 THz, below which over 90% of the pure crystal's heat is carried", "the_guest's_neighbours": [{"to": "4 N", "distance_Å": 1.78, "stretching_constant_eV_per_Å2": 11.4}], "Al's_neighbours_in_the_pure_crystal": [{"to": "3 N", "distance_Å": 1.89, "stretching_constant_eV_per_Å2": 8.8}, {"to": "1 N", "distance_Å": 1.9, "stretching_constant_eV_per_Å2": 7.9}], "principal_stiffnesses_against_moving_that_atom_alone_eV_per_Å2": {"Si": [28.8, 30.6, 30.6], "Al in the pure crystal": [19.6, 21.8, 21.8]}}}, "agreement": "At 300 K, 1e20 of these defects per cm³ lower the mean conductivity by 11% in r²SCAN, 11% in HSE06 and 12% in PBEsol. So the methods agree closely on the added resistivity, whose largest value is 1.19 times the smallest. Beside that of the Al that it replaces, the guest's mean stiffness is 40% higher in r²SCAN, 44% higher in HSE06 and 42% higher in PBEsol. In every method the change of the bonds alone scatters more than that of mass. None of them has a resonance in the range that was searched.", "structure": {"host": {"cell_in_Å": {"r²SCAN": {"a": 3.105, "c": 4.976}, "HSE06": {"a": 3.104, "c": 4.975}, "PBEsol": {"a": 3.113, "c": 4.982}}, "sites_in_r²SCAN": [["Al", "2b", 0.3333, 0.6667, 0.0017], ["N", "2b", 0.3333, 0.6667, 0.3833]], "starting_structure": "a measured one from the Crystallography Open Database"}, "the_guest's_place_in_r²SCAN_as_fractions_of_the_cell": [0.333, 0.667, 0.003], "nearby_atoms_in_r²SCAN_in_Å_from_the_guest_with_x_along_a_and_y_in_the_plane_of_a_and_b": [["Si", 0.0, 0.0, 0.0], ["N", 0.0, 0.0, 1.78], ["N", 1.46, -0.84, -0.57], ["N", 0.0, 1.68, -0.57], ["N", -1.46, -0.84, -0.57], ["Al", 1.57, -0.9, 2.48], ["Al", 0.0, 1.81, 2.48], ["Al", -1.57, -0.9, 2.48], ["Al", 1.54, -0.89, -2.52], ["Al", 0.0, 1.78, -2.52], ["Al", -1.54, -0.89, -2.52], ["N", 0.0, 0.0, -3.1], ["Al", -1.57, 2.68, 0.0], ["Al", 1.54, -2.7, 0.0], ["Al", 3.11, 0.02, 0.0], ["Al", 1.57, 2.68, 0.0], ["Al", -3.11, 0.02, 0.0], ["Al", -1.54, -2.7, 0.0]]}, "notes": {"on all the methods": ["These values are for this defect alone, spread at random, with no clusters or precipitates. The higher concentrations may be far more than the crystal can dissolve.", "A charged defect comes with free carriers or with other defects that balance its charge, and their own scattering is left out, as is any heat that carriers conduct. For a shallow dopant, the free carriers can scatter more than the dopant does.", "The charge's pull on the ions is included only within the supercell. In 16 tests in r²SCAN, carrying it on to 11 Å by Coulomb's law typically raised the added resistivity by about 10% (from −4 to +21%), so it's probably a little low here, unless other charges screen that pull. The rates at the lowest frequencies typically rose by half, and at most nearly threefold, while some others fell. In 56 more tests it moved the lowest resonance by over 10% in about a tenth, and at most by a factor of two.", "Spin–orbit coupling is left out.", "In r²SCAN, the added resistivity at 1e20 per cm³ changes by 1.4% without the finest mesh of wavevectors, by relaxation times, and by 7.5% if the second neighbours' own force constants come from the strain alone.", "The pure crystal's own force constants and scattering rates were calculated once beforehand, in 203 core-hours, which the runs below leave out.", "VASP prints its BRMIX warning once in a charged cell's first, rough run, since that starts from neutral atoms' density. That one is harmless."]}, "run_times": ["r²SCAN relaxation in VASP, 2 runs (72 to 192 atoms): 361 to 1,062 s each on 32 vCPUs (AMD EPYC).", "r²SCAN relaxation in VASP (72 atoms): 65 s on 16 vCPUs (AMD EPYC).", "r²SCAN force constants in VASP (72 atoms): 1,948 s on 16 vCPUs (Intel Xeon).", "the change in the force constants, and the supercell's stability, 4 runs: 1 to 2 s each on 4 vCPUs (AMD EPYC, Intel Xeon).", "r²SCAN force constants in VASP, 2 runs (192 atoms): 1,171 to 2,865 s each on 32 vCPUs (AMD EPYC).", "the T-matrix, and the Boltzmann equation in phono3py, 3 runs: 180 to 191 s each on 16 vCPUs (Intel Xeon).", "the scattering's phase shifts, for any resonances, 3 runs: 84 to 94 s each on 16 vCPUs (AMD EPYC).", "HSE06 relaxation in VASP (72 atoms): 216 s on 16 vCPUs (Intel Xeon).", "HSE06 force constants in VASP (72 atoms): 1,001 s on 16 vCPUs (Intel Xeon).", "PBEsol relaxation in VASP (72 atoms): 73 s on 16 vCPUs (AMD EPYC).", "PBEsol force constants in VASP (72 atoms): 327 s on 16 vCPUs (AMD EPYC)."]}